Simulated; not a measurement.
{"formula": "Co4B6O13", "space_group": "I-43m", "property": "surface energy and band edges", "of": {"face": "(1 0 0)", "termination": "half a plane of B, with 2 Co at 0.72 Å beneath it as cut"}, "method": {"name": "r²SCAN+U (U = 2.3 eV on Co) on a slab, with HSE06 for the band edges that are marked so", "program": "dft", "known_error": "Magnets with a gap are untested, and on ten faces of other crystals ionisation energies were on average 0.8 eV too low in r²SCAN and 0.4 eV off in HSE06, and up to 1.7 and 1.1 too low. No slab in those tests had a U."}, "notes": ["The cut parts groups that share a corner in the crystal, and leaves the bridging O on only one of them. Such a face may bond again in a way that wasn't found, and lie much lower.", "The slab was started in the crystal's magnetic order, and no other was tried at the face.", "The band edges are the crystal's own, and leave out the face's states in the gap.", "The moments are sizes, for each element's outermost atoms, however deep those lie. Each is within a sphere whose radius is about 0.4 of its atom's shortest bond, so a change in that bond at the face changes the value by that alone.", "The cut leaves half of one plane on each side, and a face that ends in a whole plane can have very different values.", "The cut breaks 7.1 B–O (1.47 Å) and 7.1 Co–O (1.98 Å) bonds per nm², for the two new faces together.", "The slab is bare and stoichiometric. A learned potential (PET-OMat) chose its cut and starting positions, from which r²SCAN+U relaxed it, with its middle held. A reconstruction may have been missed.", "The remaining notes are on the crystal's structure and ground state.", "In our tests on oxides, the gap in r²SCAN with a U missed measured ones by 0.5 eV on average, and was about as often too wide as too narrow.", "r²SCAN+U can choose the wrong magnetic order, or give one to a crystal that really has none."], "caution": "Some of these results are doubtful; see the notes after them.", "structure": {"cell": {"a": 7.488}, "sites": [["Co", "8c", 0.1536, 0.1536, 0.1536], ["B", "12d", 0.25, 0.5, 0], ["O", "2a", 0, 0, 0], ["O", "24g", 0.1409, 0.1409, 0.4171]], "relaxed_in": "r²SCAN+U (U = 2.3 eV on Co)", "starting_structure": "a measured one from the Crystallography Open Database", "slab": {"atoms": 115, "thickness_A": 18.7, "surface_cell": {"a": 7.49, "b": 7.49, "gamma": 90.0}}}, "values": {"surface_energy_J_per_m2": 1.88, "ionisation_energy_eV": 7.45, "electron_affinity_eV": 3.82, "ionisation_energy_hse06_eV": 8.04, "electron_affinity_hse06_eV": 3.27, "gap_at_face_eV": 2.69, "filled_surface_states_above_valence_top_eV": 0.94, "tensile_surface_stress_averaged_over_directions_N_per_m": -1.1, "outer_atoms_move_out_from_slab_middle_A": {"B": 0.2}, "moment_within_spheres_of_topmost_atoms_μB": {"Co": 2.33}, "their_moment_within_spheres_in_the_crystal_μB": {"Co": 2.52}}, "ground_state": {"method": "r²SCAN+U", "program": "dft", "energy_above_hull_meV_per_atom": 0, "magnetic_order": "antiferromagnetic"}, "notes_on_the_results": {"notes": ["Relaxing moves O atoms by up to 1.5 Å, so the values are of a face that has rearranged, and may no longer end as it was cut.", "In HSE06 the crystal and the slab may have their open shells in different states, so its band edges are less sure.", "In the slab's middle, the orbitals that have a U started from the crystal's own filling. Near its faces they went on from a thinner slab's, which had started from that too. The free atoms were slightly shaken. Some or all of the outer Co ions ended in another filling than the crystal's. The outer ions' other fillings weren't searched, and one may lie lower.", "Another cut of this face, which the learned potential puts about as low or lower, wasn't calculated to the end or failed a check."]}, "run_times": {"this_property": ["The learned potential PET-OMat, first guess at the structure, which DFT may not use (23 atoms): 10 s on 4 vCPUs (AMD EPYC).", "The learned potential PET-OMat, screening and relaxations of candidate slabs, 6 runs: from 17 s (at most 96 atoms) to 5.4 min (at most 200 atoms, 4 faces) on 16 vCPUs, summing to 18 min.", "r²SCAN+U single point, 17 runs (spin-polarised): from 26 s (69 atoms, 4 k-points, cell with vacuum) to 11 min (184 atoms, 6 k-points, cell with vacuum) on 16 vCPUs, summing to 62 min.", "r²SCAN+U single point, 4 runs (23 atoms, spin-polarised): from 43 s (66 k-points) to 94 s (80 k-points) on 4 vCPUs (AMD EPYC), summing to 3.9 min.", "r²SCAN+U single point, 2 runs (spin-polarised, cell with vacuum): 19 min (115 atoms, 64 k-points) and 21 min (138 atoms, 54 k-points) on 32 vCPUs (AMD EPYC).", "r²SCAN+U single point, with its SCF unconverged, 2 runs (138 atoms, 45 k-points, spin-polarised, cell with vacuum): 3.1 to 6.1 h each on 32 vCPUs (Intel Xeon).", "r²SCAN+U single point, out of memory (138 atoms, 45 k-points, spin-polarised, cell with vacuum): 28 s on 32 vCPUs (AMD EPYC).", "r²SCAN+U relaxation in a fixed cell, 10 runs (spin-polarised): from 27 s (23 atoms, 66 k-points, 5 steps) to 14 min (184 atoms, 6 k-points, cell with vacuum, 8 steps) on 16 vCPUs, summing to 52 min.", "r²SCAN+U single point with band energies, 3 runs (spin-polarised, cell with vacuum): from 2.3 min (69 atoms, 16 k-points, bands at 20 k-points) to 30 min (184 atoms, 12 k-points, bands at 17 k-points) on 16 vCPUs (AMD EPYC), summing to 38 min.", "r²SCAN+U single point with band energies, 2 runs (23 atoms, bands at 1 k-point, spin-polarised): 27 s (3×3×3 k-mesh) and 31 s (32 k-points) on 4 vCPUs (AMD EPYC).", "HSE06 single point with band energies (23 atoms, 3×3×3 k-mesh, bands at 4 k-points, spin-polarised): 69 s on 16 vCPUs (AMD EPYC).", "HSE06 single point, 2 runs (4 k-points, spin-polarised, cell with vacuum): 44 min (46 atoms) and 2.6 h (69 atoms) on 16 vCPUs (AMD EPYC).", "HSE06 single point, with its SCF unconverged (115 atoms, 6 k-points, spin-polarised, cell with vacuum): 27 min on 32 vCPUs (AMD EPYC).", "HSE06 single point, unfinished (115 atoms, 6 k-points, spin-polarised, cell with vacuum): 20 h on 32 vCPUs (AMD EPYC).", "Together these used 1067 vCPU-hours.", "These runs were for 6 cuts of its faces together."]}}